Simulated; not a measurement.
{"formula": "PtIn6Ga2O8", "space_group": "Fm-3m", "property": "large polarons", "method": {"name": "r²SCAN, by Fröhlich's model and Feynman's solution of it, from the band masses, the Born charges and the vibrations at Γ", "program": "dft", "known_error": "In our tests on six simple semiconductors and halides, the electrons' coupling lay within 20% of the value that follows from measurements in five (listed by Devreese, arXiv:cond-mat/0004497) and was half of it in CuCl (whose measured phonon we took from memory), and holes, edges of d or f bands and compounds of Pb, Bi or Po weren't tested."}, "notes": ["Spin–orbit coupling is left out. Where an edge is made of the levels of Pt or In, other than s levels, it can change that carrier's mass severalfold, and the other values change with the mass.", "Masses are in electron masses, at the polar phonons' energy from each band edge, and α is the Fröhlich coupling. The model leaves out short-range forces, which can trap a carrier whatever its α.", "The remaining notes are on the crystal's structure and ground state.", "The gap of an oxide of Zn, Cd, In or tetravalent Sn in r²SCAN is often half the real one.", "With spin–orbit coupling a gap in r²SCAN is usually too narrow, so it needn't be nearer the real one than the gap without."], "caution": "Some of these results are doubtful; see the notes after them.", "structure": {"cell": {"a": 10.03}, "sites": [["Pt", "4a", 0, 0, 0], ["In", "24e", 0.2537, 0, 0], ["Ga", "8c", 0.25, 0.25, 0.25], ["O", "32f", 0.3587, 0.3587, 0.3587]], "relaxed_in": "r²SCAN", "starting_structure": "a calculated one from the Materials Project"}, "values": {"electron_frohlich_coupling": 0.472, "electron_polaron_binding_meV": 27, "electron_polaron_mass_m_e": 0.15, "hole_frohlich_coupling": 3.4, "hole_polaron_binding_meV": 206, "hole_polaron_mass_m_e": null, "mean_longitudinal_polar_phonon_meV": 58}, "ground_state": {"method": "r²SCAN", "program": "dft", "energy_above_hull_meV_per_atom": 0, "magnetic_order": "none"}, "notes_on_the_results": {"notes": ["ε∞ is 6.63 and ε₀ is 14.6, and 1/ε∞ − 1/ε₀, as a mean over directions, is 0.0825. The longitudinal polar modes that screen most lie between 60 and 70 meV.", "Electrons, at Γ: the conductivity mass is 0.14, and α uses ⟨√m⟩² = 0.14. Summed over the polar modes, α is 0.47, and with a mean phonon of 58 meV the length √(ħ/2mω) is 22.1 Å. The polaron is bound by 27.3 meV, and its mass is 0.15.", "Holes, at L: the conductivity mass is 6.3, and α uses ⟨√m⟩² = 7.1, over 2 bands. Summed over the polar modes, α is 3.40, and with a mean phonon of 58 meV the length √(ħ/2mω) is 3.1 Å. The polaron is bound by 206 meV, and its mass is 17. With the band's anisotropy, the coupling adds to the polaron's mass, to first order, as α = 4.25 would in a round band. The bands' mixing, which is left out, would make the polaron heavier. By direction and band, the masses run from about 0.75 to 49 or more, so one mass stands for them only roughly. So heavy a carrier, with so short a length, may really be a small polaron, which this model doesn't describe. The conductivity mass and the polaron's mass are unsure, since they depend on how the band is interpolated and averaged between the calculated directions. The band is no ellipsoid, and by a rough estimate its warping could change the polaron's mass by over a fifth. So the polaron's mass counts as no value. At Γ the valence bands are within 0.03 eV of this edge, which a parabola with that conductivity mass wouldn't be, so the holes' values are rough.", "Each band within 0.12 eV of an edge is calculated out to 0.4 Å⁻¹ from it, and interpolated smoothly between the calculated directions. The conductivity mass is from the carriers' mean squared speed in those bands, by Boltzmann's weights. Their kT is set to two fifths of the phonons' energy, so that a parabolic band's current would be carried at that energy.", "For the coupling and the range of masses, a band is taken as a parabola in each direction, which understates α and the polaron's mass where it flattens further out. Where it doesn't reach the phonons' energy, the parabola is fitted where it comes nearest to that, and is rough. In the coupling, a split-off band counts by its Boltzmann factor at 300 K, or is left out if it's over 0.04 eV away and flat in some direction. A polaron's mass is the conductivity mass times the factor that Feynman's whole solution gives for the ellipsoid that best fits its band.", "With so narrow a calculated gap, ε∞ and a light band's mass can be far off, and the polarons' values with them."]}, "run_times": {"this_property": ["r²SCAN DFPT Γ-point phonons, permittivity and Born charges with their ground state (17 atoms, 5×5×5 k-mesh, 5×5×5 k-mesh for the density and further k-points of its own for the field's response): 1.8 min on 16 vCPUs (AMD EPYC).", "r²SCAN single point with band energies (17 atoms, 5×5×5 k-mesh, bands at 49 k-points): 7 s on 16 vCPUs (AMD EPYC).", "r²SCAN single point with band energies, 2 runs (17 atoms, 5×5×5 k-mesh): 10 s (bands at 35 k-points) and 21 s (bands at 169 k-points) on 4 vCPUs.", "Together these used 33 vCPU-minutes."]}}